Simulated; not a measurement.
{"formula": "PdAgAu", "space_group": "I4mm", "property": "optical response and colour of a metal", "method": {"name": "r²SCAN", "program": "dft", "known_error": "In our tests on 21 metals, its reflectance near 633 nm missed the measured one by 4 percentage points in the median, but by 19 to 28 in copper, TiN and AuAl₂, and in an earlier test by 38 in VN."}, "notes": ["The spectrum is that of independent particles, without local fields or spin–orbit coupling. The free electrons' damping isn't calculated, but taken as 0.1 eV. The transitions between bands are smeared by 0.1 eV, and their lifetimes, which would smooth peaks and dips, are left out.", "A reflectance is a flat surface's at normal incidence, and the colour is that of its mirror reflection in daylight. They and ε are means over polarisations. The film is free-standing and has that mean ε, and the sunlight is AM1.5G. The sphere is far smaller than the wavelength, and a value for a range is a mean over photon energy.", "r²SCAN puts the filled d bands of Ag and Au too high, so any transitions from them begin too low, in a true metal by some tenths of an eV.", "The lowest plasmon is taken as the first energy at which ε₁ rises through zero with an ε₂ under 2, or under 5 if that zero is sharp."], "caution": "The crystal's structure or ground state is in some doubt; see the notes after the results.", "structure": {"cell": {"a": 2.869, "c": 12.008}, "sites": [["Pd", "2a", 0, 0, 0], ["Ag", "2a", 0, 0, 0.3368], ["Au", "2a", 0, 0, 0.6637]], "relaxed_in": "r²SCAN", "starting_structure": "a calculated one from the Alexandria database"}, "values": {"unscreened_plasma_energy_of_free_electrons_eV": 7.03, "least_unscreened_plasma_energy_over_polarisations_eV": 6.64, "polarisation_of_plasmon_and_onset": "none, as they are those of the mean ε", "lowest_plasmon_eV": null, "interband_onset_eV": null, "reflectance_percent": {"450 nm": 53, "550 nm": 60, "633 nm": 62, "650 nm": 62}, "permittivity_at_633_nm": {"ε1": -7.9, "ε2": 16}, "interband_ε2": {"0.5 eV": 31, "0.75 eV": 13, "1 eV": 14, "1.25 eV": 16, "1.5 eV": 16, "2 eV": 15, "3 eV": 9.5, "5 eV": 4.6}, "plasmonic_quality_−ε1/ε2_at_633_nm": 0.5, "colour_CIELAB": {"L*": 81, "a*": 0, "b*": 6, "C*": 6}, "sunlight_absorbed_by_an_opaque_piece_percent": 33, "daylight_through_a_10_nm_film_percent": 30, "width_of_hyperbolic_range_eV": 0.0, "absorption_of_a_small_sphere_in_water_um2_per_um3": {"400 to 700 nm": 22, "700 to 1350 nm": 5.7}, "mean_interband_ε2_from_800_to_2500_nm": 17}, "ground_state": {"method": "r²SCAN", "program": "dft", "energy_above_hull_meV_per_atom": 22, "magnetic_order": "none"}, "notes_on_the_results": {"notes": ["The free electrons' plasma energy is 7.03 eV (7.2 across c and 6.6 along c). The mean ε₁ first rises through zero at 6.31 eV, but with an ε₂ of 3.4 that is too damped to count as a plasmon. With such a loss a zero counts only if its width is under a fifth of its energy, and this one's width is more than that energy. The mean ε has no plasmon up to 24 eV.", "Up to 8 eV, the mean ε₂ of the transitions between bands has local peaks of 31 at 0.5 eV and 17 at 1.7 eV. It is already over 1 at 0.3 eV, the lowest energy that is looked at, so no onset is given.", "At 633 nm, depending on the polarisation, it reflects 63% across c and 58% along c, a contrast of 5 points.", "The absorption of a small sphere of it in water has no strong, clear peak between 0.5 and 5 eV, but rises to 94 μm² per μm³ by 5 eV. The sphere's plasmon needs ε₁ near −3.5 and a small ε₂.", "From 6.12 eV to 6.41 eV, ε₁ is negative for one polarisation and positive for another. But to count as hyperbolic it has to be larger in size than ε₂ in both, and no such range is 0.05 eV wide. Within that stretch it comes nearest at 6.25 eV, where ε is −0.08 + 3.5i across c and 0.08 + 3.3i along c.", "The remaining notes are on the crystal's structure and ground state.", "Another structure of this formula, one built by analogy with a form of LiPdAu, in space group C2, lies 22 meV per atom below the crystal."]}, "run_times": {"this_property": ["r²SCAN single point with independent-particle optics (3 atoms, 1,125 k-points, 51 bands, k·p interpolation between the k-points): 38 s on 4 vCPUs (AMD EPYC)."]}}